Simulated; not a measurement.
{"formula": "ZrSeS", "space_group": "P3m1", "property": "Raman spectrum", "method": {"name": "harmonic modes at Γ, from force constants by displacements in r²SCAN+rVV10, and Born charges and Raman tensors by perturbation theory in r²SCAN, with Placzek's formula for a powder's areas at 532 nm and 300 K, off resonance", "program": "The DFT code, with our own scripts for the modes, their symmetries and their areas", "known_error": "In our tests on 40 insulators, half of 110 measured Raman lines were met within 1.4%, and nine in ten within 7%; the line of largest area was the one that is measured strongest in 8 of 10 crystals (whose spectra we took from memory), and no efficiency was set against a measured one."}, "notes": ["Strongest means of largest area. Widths aren't calculated, and a narrow line may stand taller.", "Only a few kinds of bond are examined in naming a mode's motion, so it may also stretch others.", "Stability away from Γ wasn't calculated."], "caution": "Some of these results are doubtful; see the notes after them.", "values": {"lines_allowed_by_symmetry": 4, "strongest_line_cm-1": 234, "strongest_line_percent_of_area": 79, "strongest_line_efficiency_1e-9_per_cm_per_sr": 9200, "total_efficiency_1e-9_per_cm_per_sr": 12000, "lines": [{"frequency_cm-1": 123, "symmetry": "E", "area_percent_of_strongest": 8, "kinetic_energy_and_motion": "Se 50%, Zr 49%; stretches Zr–Se"}, {"frequency_cm-1": 224, "symmetry": "E", "area_percent_of_strongest": 11, "kinetic_energy_and_motion": "S 84%; stretches Zr–S"}, {"frequency_cm-1": 234, "symmetry": "A1", "area_percent_of_strongest": 100, "kinetic_energy_and_motion": "Se 61%, Zr 26%; stretches Zr–Se"}, {"frequency_cm-1": 312, "symmetry": "A1", "area_percent_of_strongest": 9, "kinetic_energy_and_motion": "S 71%, Zr 29%; stretches Zr–S"}], "optical_modes_by_where_symmetry_allows_them": {"Raman and infrared": "2A1 + 2E"}, "mean_electronic_permittivity": 9.52}, "structure": {"cell": {"a": 3.731, "c": 6.029}, "sites": [["Zr", "1a", 0, 0, 0], ["Se", "1b", "1/3", "2/3", 0.2686], ["S", "1c", "2/3", "1/3", 0.7697]], "relaxed_in": "r²SCAN+rVV10", "starting_structure": "a calculated one from the Materials Project"}, "ground_state": {"method": "r²SCAN+rVV10", "program": "dft", "energy_above_hull_meV_per_atom": 0, "magnetic_order": "none"}, "notes_on_the_results": {"notes": ["In the vibration at 234 cm⁻¹, with the largest move of an atom taken as 0.1 Å, the first-order changes of length include +0.10 Å for Zr–Se (2.69 Å long).", "With a least direct gap of only 1.56 eV in r²SCAN+rVV10, the Raman strengths are rough, and in our test a gap of 1.2 eV gave ZnO the wrong strongest line. They grow fast as a gap narrows, so any error in the gap shows in them, and a laser of 2.33 eV that is near the real gap, or above it, gives other strengths, by resonance.", "Polar modes are given at their transverse frequencies, with only the Raman area that is scattered within about 15 cm⁻¹ of those. Their longitudinal and oblique waves scatter at other frequencies, up to 326 cm⁻¹, and are left out of the lines, the total and the shares.", "The remaining notes are on the crystal's structure and ground state.", "At its size, the gap in r²SCAN+rVV10 is typically 20 to 40% too narrow, by our tests, and can be under half the real one."]}, "run_times": {"this_property": ["r²SCAN+rVV10 finite-difference Γ-point phonons with their ground state (3 atoms, 243 k-points): 28 s on 4 vCPUs (Intel Xeon 6975P-C).", "r²SCAN DFPT permittivity and Born charges with their ground state (3 atoms, 243 k-points, 1,125-point k-mesh for the density and further k-points of its own for the field's response): 23 s on 4 vCPUs (AMD EPYC 9R05).", "r²SCAN DFPT Raman tensors and χ⁽²⁾ with their ground state (3 atoms, 144 k-points, 1,352-point k-mesh for the density and further k-points of its own for the field's response): 1.7 min on 16 vCPUs (AMD EPYC).", "Together these used 31 vCPU-minutes."]}}